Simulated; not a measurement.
{"step": "N–H + H′₂ → N–H′ + HH′", "site": "a dangling bond on N, backed by three Al", "place": "1.1 Å into the Al₀.₂₅Ga₀.₇₅N from interface 2, the N face, (000-1), of Al₀.₂₅Ga₀.₇₅N under Al₂O₃", "stack": "Al₂O₃ on Al₀.₂₅Ga₀.₇₅N(0001)", "series": ["the step X–H + H′₂ → X–H′ + HH′ (X is the site's own atom), at the dangling bonds in a stack of Al₂O₃ on Al₀.₂₅Ga₀.₇₅N(0001)", "X–H + H′₂ → X–H′ + HH′ (X is the site's own atom), at the dangling bond that H168 leaves in a stack of Al₂O₃ on Al₀.₂₅Ga₀.₇₅N(0001), and in stacks of the same bonding, by the channel's share of Al"], "model": "The clean cell has 285 atoms and is 11.5 × 11.5 Å in the plane. It repeats 13 Å of Al₀.₂₅Ga₀.₇₅N and 11 Å of amorphous Al₂O₃, with no vacuum. The cell is a periodic stack of 13 Å of Al₀.₂₅Ga₀.₇₅N(0001), at GaN's r²SCAN lattice in the plane, and 11 Å of amorphous Al₂O₃, of about 3.2 g/cm³. The alloy's Al atoms lie at random, while its band edges are those of an ordered crystal. The channel's two faces have 12 N–Al, 10 Ga–O, 4 Al–O, 3 N–H and 1 Ga–H bonds. The film has just enough oxygen to close every shell. The learned potentials NEP89 and PET-MAD melted the film and cooled it over about 110 ps, with restraints that kept the faces' chosen bonds, the layers and a small dipole, and hindered its crystallising. It was chosen from several such quenches for a clean gap and a weak field in the channel, in r²SCAN, as Al₂O₃ on GaN(0001), whose elements were then changed. r²SCAN made and undid 24 defects in it, to let it settle, and relaxed its atoms and its period. A real interface has many local structures, and this is only one model. The disorder of so small a cell leaves a built-in field of about 0.6 V/nm in the film, in HSE06, which shifts its levels with depth. The Al₂O₃ has partly ordered, following the crystal, with its O in five planes, so it is no true glass, though its band edges are taken as the glass's.", "method": "Plane-wave PAW DFT in our DFT code, with waves that fade out about a cutoff of 510 eV and end at 561, the one k-point (¼, ¼, ¼) and 0.01 eV of Gaussian smearing. A model of springs sketched routes for this step, with its possible partners and the sides from which they meet. PET-MAD and another learned potential followed those, and proposed 2 routes. The meta-GGA r²SCAN took a single point at each one's top, and relaxed the ends of each, with all atoms free in a fixed lattice. It ran a climbing-image nudged elastic band of five inner images on 1 of them. The screened hybrid HSE06 then relaxed that route's ends and band again. The values in the double range-separated hybrid HISS are single points on HSE06's structures. The values in r²SCAN+rVV10 and the GGA RPBE are single points on r²SCAN's structures. The periodic images of each stage's fitted dipole are removed by this study's own model of layered dielectrics. Every functional's start, top and end were solved with a search for lower electronic states. This is one step at one site of one model, and another mechanism can be lower. The energies have no vibrations, tunnelling or temperature.", "known_errors": "Against 10 measured activation energies of H₂'s reaction with dangling bonds and of the H's loss, with zero-point terms, HSE06 was 0.35 eV off on average (16% of their size). That missed our marks, but beat predicting no change between like cases. The others' mean misses were: HISS 0.36 eV (17%), r²SCAN 0.39 eV (18%). At the Si and Ge of a channel, its barriers counted from H₂ in the gas were on average 0.33 eV too low (21%), and its energies to free an H atom 0.48 eV too high (18%). Some of the measured barriers count from H₂ dissolved in the oxide, which could move that first error by 0.1 eV (6%) either way. Those are all in Si, SiGe, SiC or SiO₂, and no other material's, passivant's or step's energy was checked. In 162 cases drawn at random, a wider search from another seed found a top over 0.1 eV lower in r²SCAN for 11, by up to 1.05 eV (65% of its barrier). In 124 cases, VASP's r²SCAN barrier on the same structures differed by 0.01 eV on average (0.9%).", "conventions": "The reaction energy is the end's less the start's. Each is this route's own local minimum, with the reactants or the products side by side, and their lowest form can lie well under it. Atoms keep their numbers in the clean stack, but for added ones and the site's own H, which follow those, and z runs across the layers. Each near atom is given in one periodic image, so a bond may cross the cell's edge. An IAO charge is an atom's charge in our DFT code's intrinsic atomic orbitals.", "bonds_in_HSE06": {"broken": ["N6–H286", "H287–H288"], "formed": ["N6–H287", "H286–H288"]}, "barrier_eV": {"HSE06": 2.03, "HISS": 2.23, "r²SCAN": 1.98, "r²SCAN+rVV10": 1.97, "RPBE": 1.85}, "reverse_barrier_eV": {"HSE06": 2.03, "HISS": 2.23, "r²SCAN": 1.98, "r²SCAN+rVV10": 1.97, "RPBE": 1.85}, "reaction_energy_eV": {"HSE06": 0.0, "HISS": 0.0, "r²SCAN": 0.0, "r²SCAN+rVV10": 0.0, "RPBE": 0.0}, "eV over the neutral passivated site alone and H₂ in the gas": {"start": {"HSE06": 1.0, "HISS": 0.9, "r²SCAN": 0.96, "r²SCAN+rVV10": 0.85, "RPBE": 1.47}, "top": {"HSE06": 3.03, "HISS": 3.14, "r²SCAN": 2.94, "r²SCAN+rVV10": 2.82, "RPBE": 3.32}, "end": {"HSE06": 1.0, "HISS": 0.9, "r²SCAN": 0.96, "r²SCAN+rVV10": 0.85, "RPBE": 1.46}}, "agreement_of_the_functionals": {"spread_of_the_barrier": "0.38 eV, or 19% of HSE06's barrier", "all_give_the_reaction_energy_one_sign": true}, "paths": {"HSE06": {"distance_along_it_angstrom": [0.0, 2.23, 2.94, 4.9, 6.59, 8.89, 9.07], "uncorrected_energy_eV": [0.0, 0.99, 1.1, 2.05, 1.47, 0.01, 0.0], "lengths_angstrom": {"N6–H286": [1.02, 2.16, 2.7, 2.7, 1.83, 2.63, 2.66], "N6–H287": [2.83, 4.67, 4.67, 3.0, 2.46, 1.02, 1.02], "H286–H288": [1.64, 0.74, 0.73, 0.98, 2.25, 0.74, 0.74], "H287–H288": [0.74, 2.2, 2.37, 0.93, 0.74, 1.85, 1.91]}}, "r²SCAN": {"distance_along_it_angstrom": [0.0, 0.6, 2.36, 3.41, 5.42, 6.72, 8.29], "uncorrected_energy_eV": [0.0, 0.62, 1.02, 1.01, 1.99, 1.59, 0.0], "lengths_angstrom": {"N6–H286": [1.02, 1.12, 2.05, 2.8, 2.68, 2.57, 2.66], "N6–H287": [2.84, 2.71, 4.42, 4.47, 2.98, 1.93, 1.02], "H286–H288": [1.64, 1.21, 0.74, 0.74, 0.97, 1.41, 0.74], "H287–H288": [0.74, 0.84, 2.09, 2.64, 0.91, 0.77, 1.91]}}}, "hydrogen's_vibrations_in_r²SCAN": {"moving_atoms_with_all_others_held": ["H286", "H287", "H288"], "harmonic_modes_per_cm": {"start": [361, 521, 621, 723, 786, 916, 931, 3264, 4358], "top": ["1025i", 467, 924, 1057, 1125, 1256, 1363, 2012, 2380], "end": [361, 521, 618, 724, 788, 917, 932, 3263, 4356]}, "zero_point_energy_to_add_eV": {"barrier": {"H": -0.118, "D": -0.083}, "reverse_barrier": {"H": -0.118, "D": -0.083}, "reaction_energy": {"H": 0.0, "D": 0.0}}}, "rates": {"about": "Estimates as (kT/h) exp(−barrier/kT), with any zero-point term above, and with no entropy or tunnelling. They are for atoms that already lie as at that end, so the supply of a reactant isn't in them. A barrier under 0.15 eV has none, nor has a path with no top between its ends, or an end that is held or that lies over a dip. The isotope ratio is from the harmonic partition functions of the modes above. An error of 0.1 eV is a factor of 18 at 125 °C, and of 6 at 400 °C.", "forward at 125 °C": {"log10_per_second": {"HSE06": -11.3, "HISS": -13.8, "r²SCAN": -10.7, "r²SCAN+rVV10": -10.5, "RPBE": -9.0}, "spread_in_decades": 4.8, "rate_over_that_with_D_for_every_moving_H": 4.0}, "forward at 400 °C": {"log10_per_second": {"HSE06": -1.2, "HISS": -2.7, "r²SCAN": -0.8, "r²SCAN+rVV10": -0.7, "RPBE": 0.2}, "spread_in_decades": 2.9, "rate_over_that_with_D_for_every_moving_H": 2.8}, "reverse at 125 °C": {"log10_per_second": {"HSE06": -11.3, "HISS": -13.8, "r²SCAN": -10.7, "r²SCAN+rVV10": -10.5, "RPBE": -9.0}, "spread_in_decades": 4.8, "rate_over_that_with_D_for_every_moving_H": 4.0}, "reverse at 400 °C": {"log10_per_second": {"HSE06": -1.2, "HISS": -2.7, "r²SCAN": -0.8, "r²SCAN+rVV10": -0.7, "RPBE": 0.2}, "spread_in_decades": 2.9, "rate_over_that_with_D_for_every_moving_H": 2.8}}, "electrons_in_HSE06": {"gap of Al₀.₂₅Ga₀.₇₅N, eV": 3.71, "start": {"iao_charges": {"H286": 0.3, "H287": 0.03, "H288": -0.02, "N6": -0.97}}, "top": {"iao_charges": {"H286": 0.28, "H287": 0.24, "H288": -0.15, "N6": -1.14}, "localised orbitals over the valence edge of Al₀.₂₅Ga₀.₇₅N": [{"eV": -0.74, "spin": "both", "filling": 1.0, "largest_shares": {"O219": 0.13, "H288": 0.13, "O249": 0.08, "H287": 0.04}}, {"eV": 0.74, "spin": "both", "filling": 1.0, "largest_shares": {"N6": 0.57}}]}, "end": {"iao_charges": {"H286": -0.02, "H287": 0.3, "H288": 0.03, "N6": -0.97}}}, "ends_in_HSE06": {"start": [{"atom": "H286", "bonds_angstrom": {"N6": 1.023}}, {"atom": "H287", "bonds_angstrom": {"H288": 0.742}}, {"atom": "H288", "bonds_angstrom": {"H287": 0.742}}, {"atom": "N6", "bonds_angstrom": {"H286": 1.023, "Al24": 1.917, "Al20": 1.923, "Al27": 1.923}, "bond_angles_degrees": [103.6, 104.2, 104.9, 113.6, 114.0, 114.9]}], "end": [{"atom": "H286", "bonds_angstrom": {"H288": 0.743}}, {"atom": "H287", "bonds_angstrom": {"N6": 1.023}}, {"atom": "H288", "bonds_angstrom": {"H286": 0.743}}, {"atom": "N6", "bonds_angstrom": {"H287": 1.023, "Al24": 1.918, "Al20": 1.923, "Al27": 1.923}, "bond_angles_degrees": [103.6, 104.2, 104.8, 113.6, 114.0, 114.9]}]}, "near_atoms_in_HSE06_angstrom": {"start": {"H288": [-0.1, -0.06, -0.21], "H287": [0.11, 0.65, -0.23], "H286": [-0.17, -0.26, 1.42], "O249": [-2.05, -0.93, -0.27], "O219": [0.44, 2.47, -0.23], "O216": [1.3, -1.82, 0.03], "O229": [-0.07, -0.8, -2.41], "N6": [-0.21, -0.24, 2.44], "Al236": [1.15, -1.88, -1.75], "O210": [2.85, 0.58, -0.15], "Al179": [2.02, 2.17, 0.35], "Al259": [2.77, -1.03, 0.58], "Al194": [-1.91, -0.88, -2.26], "Al202": [-1.19, 3.0, -0.01], "Al24": [1.55, 0.32, 2.97], "Al20": [-1.58, 1.05, 2.82], "Al27": [-0.64, -2.05, 2.95], "N15": [2.81, -0.95, 2.4], "N2": [-3.25, 0.48, 2.09], "N39": [1.5, 0.28, 4.84], "N35": [-1.58, 0.99, 4.76], "N42": [-0.65, -1.99, 4.84], "Al51": [-0.24, -0.22, 5.41]}, "top, those over 0.1 Å from the start": {"H288": [0.0, 0.0, 0.0], "H287": [0.05, 0.91, -0.16], "H286": [-0.92, -0.36, -0.01], "O249": [-1.97, -0.87, -0.15], "O219": [0.33, 2.12, -0.24], "N6": [-0.22, -0.24, 2.59], "Al194": [-1.92, -0.88, -2.42]}, "end, those over 0.1 Å from the start": {"H288": [0.11, 0.66, -0.23], "H287": [-0.17, -0.26, 1.42], "H286": [-0.11, -0.05, -0.21]}}, "run_times": ["r²SCAN relaxation in our DFT code (285 atoms): 55 s on 16 vCPUs (AMD EPYC).", "r²SCAN single point with a search for lower states in our DFT code, 4 runs (285 to 287 atoms): 111 to 265 s each on 16 vCPUs (AMD EPYC, Intel Xeon, Intel Xeon 6975P-C).", "sketches of the reaction's routes from a model of springs: 5 s on 2 vCPUs (AMD EPYC).", "searches for saddles and their ends with a learned potential, and not DFT (287 atoms): 40 s on one shared H100.", "r²SCAN single point in our DFT code, 2 runs (287 atoms): 45 to 58 s each on 16 vCPUs (AMD EPYC, Intel Xeon 6975P-C).", "r²SCAN relaxation of a reaction's end in our DFT code, 4 runs (287 atoms): 100 to 212 s each on 16 vCPUs (Intel Xeon).", "search of the reaction's routes with the learned potential PET-MAD (287 atoms): 1,016 s on 16 vCPUs (Intel Xeon).", "r²SCAN elastic band in our DFT code (287 atoms): 3,102 s on 16 vCPUs (Intel Xeon).", "HSE06 relaxation in our DFT code (285 atoms): 322 s on 16 vCPUs (AMD EPYC).", "HSE06 single point with a search for lower states in our DFT code (285 atoms): 36 s on one H200.", "HSE06 relaxation of a reaction's end in our DFT code, 2 runs (287 atoms): 401 to 494 s each on 16 vCPUs (Intel Xeon, Intel Xeon 6975P-C).", "HSE06 elastic band in our DFT code (287 atoms): 8,563 s on 32 vCPUs (AMD EPYC).", "HSE06 single point with a search for lower states in our DFT code, 3 runs (287 atoms): 864 to 2,088 s each on 32 vCPUs (Intel Xeon).", "HISS single point with a search for lower states in our DFT code, 3 runs (287 atoms): 683 to 855 s each on 32 vCPUs (AMD EPYC).", "HISS single point with a search for lower states in our DFT code (285 atoms): 59 s on one H200.", "RPBE single point with a search for lower states in our DFT code, 4 runs (285 to 287 atoms): 91 to 324 s each on 16 vCPUs (AMD EPYC, Intel Xeon).", "r²SCAN+rVV10 single point with a search for lower states in our DFT code, 4 runs (285 to 287 atoms): 180 to 408 s each on 16 vCPUs (AMD EPYC, AMD EPYC 9755, Intel Xeon).", "r²SCAN displacements of hydrogen in our DFT code, 3 runs (287 atoms): 507 to 991 s each on 16 vCPUs (AMD EPYC, Intel Xeon)."]}